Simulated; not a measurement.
{"film": "amorphous SiO₂", "gas": "H₂O", "bond": "Si–O", "reaction": "Si–O + H₂O → Si–OH + H–O", "method": "Plane-wave PAW DFT in VASP 6.6.1, at Γ, in fixed periodic cells with one molecule and no spin. The learned potential PET-MAD, with D3(BJ), proposed paths from each bond's roomiest sides, chose the bonds that DFT repeats, and chose the optimiser's steps. r²SCAN+rVV10 converged every minimum and saddle on its own forces at 400 eV, and relaxed down both sides of each saddle. Vibrations, and the energies that an outcome or a doubt quotes, are also at those settings. The other energies are single points at those structures, at 600 eV and with harder PAW datasets for most non-metals, in r²SCAN+rVV10, r²SCAN, rev-vdW-DF2 and PBE0-D3(BJ), of which the last three may prefer other structures. The top and the products were also tried as a triplet and with opposed spins, in r²SCAN+rVV10.", "cells": "The film is modelled by 6 periodic cells, with no surface, which were chosen from 12 for a low energy, a wide gap and few dangling bonds. First the learned potential PET-MAD-S 1.6 quenched them from the melt at a median of about 80 K/ps, with springs to keep hot anions from pairing. r²SCAN, in an earlier build of our DFT code, then aged each by keeping whichever of over 100 local disturbances lowered it, and r²SCAN+rVV10 relaxed it to zero stress. This record uses 3 of them, with their atoms relaxed again in VASP.", "atoms_in_a_cell": {"O": 72, "Si": 36}, "check_against_measurements": "These reactions missed our check against the literature, which is thin, and covers only H₂O and H₂ at Si–O, Ge–O, Si–Si and Si–N. With zero-point energies, r²SCAN+rVV10's lowest energies of reaction were 0.5 to 1.6 eV under four measured enthalpies, in silica, a sodium silicate and amorphous silicon, with one sign right. That mean error of 1.1 eV, or 530% of their size, misses both our first mark of 35% and the looser 0.3 eV that replaced it. Looking afterwards, we found each measured value between our lowest and typical ones, so these quickly made cells' most strained bonds are probably weaker than those that such measurements see. Only two of three measured orders were right, as H₂ came out harder to free from silicon than from its nitride. Two barriers met their mark of 25% on average, which says little: H₂'s release from silicon was 36% too high, and SiO₂'s typical barrier for H₂O matched a value that a model only extrapolates from the growth of cracks.", "known_errors": "In 14 such reactions of small molecules, all four functionals put the top too low against CCSD(T), by 0.16 to 0.23 eV on average (12 to 18%). So their agreement doesn't bound the error, and a rate may be 10³ to 10⁴ times too high at 25 °C, though tunnelling would raise the true one. Their energies of reaction were 0.03 to 0.05 eV off (4 to 8%). At 26 bonds in films, none of them a sulphide or selenide, our second DFT code agreed in r²SCAN+rVV10 to about 0.01 eV (1 to 2%). So did a 2×2×2 mesh, but for In₂O₃ and silicon's Si–Si, where it was 0.05 to 0.08 eV higher (3 to 13%). The search can miss the molecule's lowest pose near a bond, which leaves a barrier too low. The rest is by the learned potential. In a cell twice as wide, tops moved by 0.05 eV on average (3%) and products by 0.08 eV (13%), mostly down. The choice of random bonds leaves a typical value unsure by about 0.2 eV (11% of a top, and 27% of an energy of reaction), and a lowest value depends on these cells' few most strained bonds. In eight cases of silicon's compounds with no metal, a search with twice the effort moved no lowest or median top or energy of reaction by over 0.07 eV (7% of their mean size).", "definitions": "The molecule H–Y splits across one of the film's bonds M–X, to give M–Y and X–H. Here M is Si, X is O, and Y is the molecule's O. Energies over the free gas include the strain of making room in a cell of fixed volume, which a surface would spare, and which can outweigh the bonds' own energies in a dense film or for a large molecule. The molecule reacts alone, inside the film. A second molecule, a surface, a charge or a radical can lower the barrier greatly. Other reactions, as where H goes to an atom that isn't bonded to M, weren't searched, and may be easier or end lower. These products too may lie lower once they have moved further apart. The top is the path's highest saddle, and the barrier counts from the lowest minimum found before it, which is usually the intact molecule near the bond or bound to M. Its way through the film to that minimum isn't included, and may be the slower step. The potential also proposed other forms of the molecule and of the products near the path's two ends, and the ways between those and the path weren't followed. The energy of reaction is that of the products' lowest form found. Where the film relaxed lower once the gas was taken away, energies count from that. Rates are for one bond, by harmonic transition-state theory, with no tunnelling or back reaction. Only the molecule, M, X and X's own H vibrate, none more softly than 60 cm⁻¹. A prefactor goes with the barrier as given, and so holds the zero-point term. The rate at 1 bar is the rate once there times the chance that a molecule is there, in equilibrium with an ideal gas, and free energies have each gas at 1 bar. The film needn't last at these temperatures.", "search": "The cells have 432 such bonds. The potential searched 24 at random, and 24 more whose tops or products were their cell's lowest in a quicker look at the rest. At the random ones it found a saddle at 23 and products that didn't last at 1. Those counts aren't DFT's.", "summary_eV": {"the lowest top over the free gas": {"r²SCAN+rVV10": 0.35, "r²SCAN": 0.55, "rev-vdW-DF2": 0.37, "PBE0-D3(BJ)": 0.47, "note": "M and X stay bonded."}, "the barrier at the bond with the lowest top": {"r²SCAN+rVV10": 0.79, "r²SCAN": 0.79, "rev-vdW-DF2": 0.7, "PBE0-D3(BJ)": 0.8, "note": "M and X stay bonded."}, "the lowest energy of reaction": {"r²SCAN+rVV10": -0.89, "r²SCAN": -0.69, "rev-vdW-DF2": -0.68, "PBE0-D3(BJ)": -0.8}, "a typical top over the free gas": {"r²SCAN+rVV10": 1.22, "r²SCAN": 1.43, "rev-vdW-DF2": 1.22, "PBE0-D3(BJ)": 1.33, "note": "It's over 3 bonds."}, "a typical barrier": {"r²SCAN+rVV10": 1.69, "r²SCAN": 1.69, "rev-vdW-DF2": 1.56, "PBE0-D3(BJ)": 1.67, "note": "It's over 3 bonds."}, "a typical energy of reaction": {"r²SCAN+rVV10": 0.45, "r²SCAN": 0.68, "rev-vdW-DF2": 0.52, "PBE0-D3(BJ)": 0.59, "note": "It's over 3 bonds."}}, "methods_agree_on": {"the sign of the lowest energy of reaction": true, "the sign of a typical energy of reaction": true, "the order of the bonds' tops": true, "the order of their energies of reaction": true}, "bonds": [{"cell": 1, "atoms_M_and_X": [77, 8], "chosen_for": "a low top", "outcome": "The path has one saddle. The barrier counts from another minimum of the molecule's, which lies 0.14 eV under the path's start. M and X stay bonded in the products.", "over_the_free_gas_and_the_bare_film_eV": {"before the top": {"r²SCAN+rVV10": -0.44, "r²SCAN": -0.24, "rev-vdW-DF2": -0.33, "PBE0-D3(BJ)": -0.33}, "top": {"r²SCAN+rVV10": 0.35, "r²SCAN": 0.55, "rev-vdW-DF2": 0.37, "PBE0-D3(BJ)": 0.47}, "products": {"r²SCAN+rVV10": -0.23, "r²SCAN": -0.03, "rev-vdW-DF2": -0.15, "PBE0-D3(BJ)": -0.11}}, "barrier_eV": {"r²SCAN+rVV10": 0.79, "r²SCAN": 0.79, "rev-vdW-DF2": 0.7, "PBE0-D3(BJ)": 0.8}, "r²SCAN+rVV10": {"zero-point_energies_to_add_eV": {"before the top": 0.06, "top": -0.02, "products": 0.1}, "top's_imaginary_wavenumber_with_the_rest_of_the_film_held_per_cm": 1036, "bare_film": {"M's_neighbours_Å": "O 1.61, O 1.63, O 1.63, O 1.64", "X's_neighbours_Å": "Si 1.63, Si 1.63", "angles_at_X_from_M_degrees": [117], "distances_Å": {"M–X": 1.63}, "Bader_charges": {"M": 3.25, "X": -1.62}, "gap_at_Γ_eV": {"r²SCAN+rVV10": 6.27, "PBE0-D3(BJ)": 8.3}}, "before the top": {"distances_Å": {"M–X": 1.63, "M–Y": 3.79, "Y–H": 0.97, "X–H": 2.43}, "Bader_charges": {"M": 3.25, "X": -1.62, "Y": -1.24, "H": 0.62}, "Y's_neighbours_Å": "H 0.97, H 0.97", "gap_at_Γ_eV": {"r²SCAN+rVV10": 5.42, "PBE0-D3(BJ)": 7.54}}, "top": {"distances_Å": {"M–X": 1.87, "M–Y": 1.76, "Y–H": 1.22, "X–H": 1.21}, "Bader_charges": {"M": 3.25, "X": -1.56, "Y": -1.4, "H": 0.68}, "gap_at_Γ_eV": {"r²SCAN+rVV10": 5.99, "PBE0-D3(BJ)": 8.02}}, "products": {"distances_Å": {"M–X": 2.02, "M–Y": 1.65, "Y–H": 2.14, "X–H": 0.98}, "Bader_charges": {"M": 3.25, "X": -1.52, "Y": -1.43, "H": 0.71}, "Y's_neighbours_Å": "H 0.96, Si 1.65", "gap_at_Γ_eV": {"r²SCAN+rVV10": 5.82, "PBE0-D3(BJ)": 7.85}}, "atoms_about_M_at_the_top_Å": "Si(M) 0.00 0.00 0.00; O 0.29 0.76 -1.44; O 0.98 0.42 1.28; O -1.33 0.90 0.48; O(Y) -0.93 -1.47 -0.21; O(X) 1.18 -1.37 -0.47; H(H) 0.12 -1.93 -0.60; H -1.84 -1.44 -0.56; O -0.80 -0.60 2.68; Si -0.21 2.29 -1.71; Si 0.69 0.00 2.81; Si -2.53 1.41 -0.44; Si 2.76 -1.18 -0.70; O -3.32 0.09 -0.99; O 3.05 0.07 -1.68; O 3.45 -0.92 0.73; O 3.41 -2.50 -1.35; O -0.39 -4.40 0.81; O 0.50 -4.20 -1.70", "rates": {"25 °C": {"log10_prefactor_per_s": 12.9, "log10_rate_once_there_per_s": -0.5, "log10_rate_at_1_bar_per_s": -0.8, "its_range_over_the_methods": [-3.8, -0.8], "free_energy_of_reaction_eV": 0.32}, "400 °C": {"log10_prefactor_per_s": 11.8, "log10_rate_once_there_per_s": 5.9, "log10_rate_at_1_bar_per_s": 2.5, "its_range_over_the_methods": [1.0, 2.5], "free_energy_of_reaction_eV": 0.92}, "900 °C": {"log10_prefactor_per_s": 11.5, "log10_rate_once_there_per_s": 8.1, "log10_rate_at_1_bar_per_s": 3.8, "its_range_over_the_methods": [2.9, 3.8], "free_energy_of_reaction_eV": 1.67}}}}, {"cell": 1, "atoms_M_and_X": [77, 35], "chosen_for": "a low top", "outcome": "The path has one saddle. The barrier counts from another minimum of the molecule's, which lies 0.16 eV under the path's start.", "over_the_free_gas_and_the_bare_film_eV": {"before the top": {"r²SCAN+rVV10": -0.44, "r²SCAN": -0.24, "rev-vdW-DF2": -0.33, "PBE0-D3(BJ)": -0.33}, "top": {"r²SCAN+rVV10": 0.36, "r²SCAN": 0.56, "rev-vdW-DF2": 0.39, "PBE0-D3(BJ)": 0.49}, "products": {"r²SCAN+rVV10": -0.49, "r²SCAN": -0.29, "rev-vdW-DF2": -0.39, "PBE0-D3(BJ)": -0.36}}, "barrier_eV": {"r²SCAN+rVV10": 0.8, "r²SCAN": 0.81, "rev-vdW-DF2": 0.72, "PBE0-D3(BJ)": 0.83}, "r²SCAN+rVV10": {"zero-point_energies_to_add_eV": {"before the top": 0.06, "top": 0.01, "products": 0.1}, "top's_imaginary_wavenumber_with_the_rest_of_the_film_held_per_cm": 1000, "bare_film": {"M's_neighbours_Å": "O 1.61, O 1.63, O 1.63, O 1.64", "X's_neighbours_Å": "Si 1.61, Si 1.62", "angles_at_X_from_M_degrees": [132], "distances_Å": {"M–X": 1.61}, "Bader_charges": {"M": 3.25, "X": -1.63}, "gap_at_Γ_eV": {"r²SCAN+rVV10": 6.27, "PBE0-D3(BJ)": 8.3}}, "before the top": {"distances_Å": {"M–X": 1.61, "M–Y": 3.77, "Y–H": 0.97, "X–H": 3.02}, "Bader_charges": {"M": 3.25, "X": -1.63, "Y": -1.23, "H": 0.62}, "Y's_neighbours_Å": "H 0.97, H 0.97", "gap_at_Γ_eV": {"r²SCAN+rVV10": 5.41, "PBE0-D3(BJ)": 7.52}}, "top": {"distances_Å": {"M–X": 1.91, "M–Y": 1.75, "Y–H": 1.17, "X–H": 1.27}, "Bader_charges": {"M": 3.26, "X": -1.55, "Y": -1.41, "H": 0.66}, "gap_at_Γ_eV": {"r²SCAN+rVV10": 6.03, "PBE0-D3(BJ)": 8.07}}, "products": {"distances_Å": {"M–X": 2.6, "M–Y": 1.63, "Y–H": 2.41, "X–H": 0.97}, "Bader_charges": {"M": 3.24, "X": -1.5, "Y": -1.46, "H": 0.68}, "Y's_neighbours_Å": "H 0.97, Si 1.63", "gap_at_Γ_eV": {"r²SCAN+rVV10": 6.14, "PBE0-D3(BJ)": 8.2}}, "atoms_about_M_at_the_top_Å": "Si(M) 0.00 0.00 0.00; O 0.10 0.93 -1.36; O 1.10 -1.16 -0.46; O 0.79 0.62 1.33; O(Y) -1.21 -1.25 0.20; O(X) -1.62 0.86 0.53; H(H) -1.86 -0.38 0.64; H -0.99 -2.17 0.46; Si 2.66 -0.92 -0.68; Si 0.52 0.29 2.89; Si -0.28 2.49 -1.57; O -1.00 -0.24 2.88; Si -2.70 1.63 -0.40; O -1.90 2.58 -1.45; O -3.55 0.46 -1.11; O -0.46 -4.05 0.82; O -3.64 2.55 0.51", "rates": {"25 °C": {"log10_prefactor_per_s": 12.2, "log10_rate_once_there_per_s": -1.3, "log10_rate_at_1_bar_per_s": -1.5, "its_range_over_the_methods": [-4.5, -1.5], "free_energy_of_reaction_eV": 0.06}, "400 °C": {"log10_prefactor_per_s": 11.3, "log10_rate_once_there_per_s": 5.3, "log10_rate_at_1_bar_per_s": 2.0, "its_range_over_the_methods": [0.5, 2.0], "free_energy_of_reaction_eV": 0.67}, "900 °C": {"log10_prefactor_per_s": 10.9, "log10_rate_once_there_per_s": 7.5, "log10_rate_at_1_bar_per_s": 3.3, "its_range_over_the_methods": [2.4, 3.3], "free_energy_of_reaction_eV": 1.43}}}, "doubts": ["Some of these results are doubtful; see the notes after them."], "notes_on_the_results": {"doubts": ["The path's stretches weren't all joined by saddles' own descents, so it may have a further hump."]}}, {"cell": 1, "atoms_M_and_X": [101, 4], "chosen_for": "being typical", "outcome": "The path has one saddle. With the rest of the film held, the reacting atoms have no unstable vibration at the top, so their softest stands in for it, and any rate is rougher. The products' lowest form is 0.12 eV under the path's own end.", "over_the_free_gas_and_the_bare_film_eV": {"before the top": {"r²SCAN+rVV10": -0.48, "r²SCAN": -0.28, "rev-vdW-DF2": -0.37, "PBE0-D3(BJ)": -0.38}, "top": {"r²SCAN+rVV10": 1.23, "r²SCAN": 1.43, "rev-vdW-DF2": 1.26, "PBE0-D3(BJ)": 1.33}, "products": {"r²SCAN+rVV10": 0.29, "r²SCAN": 0.52, "rev-vdW-DF2": 0.47, "PBE0-D3(BJ)": 0.41}}, "barrier_eV": {"r²SCAN+rVV10": 1.7, "r²SCAN": 1.71, "rev-vdW-DF2": 1.62, "PBE0-D3(BJ)": 1.71}, "r²SCAN+rVV10": {"zero-point_energies_to_add_eV": {"before the top": 0.06, "top": 0.05, "products": 0.11}, "bare_film": {"M's_neighbours_Å": "O 1.61, O 1.62, O 1.62, O 1.63", "X's_neighbours_Å": "Si 1.61, Si 1.63", "angles_at_X_from_M_degrees": [142], "distances_Å": {"M–X": 1.63}, "Bader_charges": {"M": 3.28, "X": -1.63}, "gap_at_Γ_eV": {"r²SCAN+rVV10": 6.27, "PBE0-D3(BJ)": 8.3}}, "before the top": {"distances_Å": {"M–X": 1.63, "M–Y": 3.19, "Y–H": 0.97, "X–H": 2.46}, "Bader_charges": {"M": 3.28, "X": -1.63, "Y": -1.23, "H": 0.62}, "Y's_neighbours_Å": "H 0.97, H 0.97", "gap_at_Γ_eV": {"r²SCAN+rVV10": 5.66, "PBE0-D3(BJ)": 7.79}}, "top": {"distances_Å": {"M–X": 1.93, "M–Y": 1.79, "Y–H": 1.54, "X–H": 1.03}, "Bader_charges": {"M": 3.26, "X": -1.53, "Y": -1.39, "H": 0.68}, "gap_at_Γ_eV": {"r²SCAN+rVV10": 5.89, "PBE0-D3(BJ)": 7.91}}, "products": {"distances_Å": {"M–X": 2.79, "M–Y": 1.63, "Y–H": 3.4, "X–H": 0.97}, "Bader_charges": {"M": 3.26, "X": -1.49, "Y": -1.45, "H": 0.68}, "Y's_neighbours_Å": "H 0.96, Si 1.63", "gap_at_Γ_eV": {"r²SCAN+rVV10": 6.12, "PBE0-D3(BJ)": 8.16}}, "atoms_about_M_at_the_top_Å": "Si(M) 0.00 0.00 0.00; O 0.95 -0.19 -1.32; O -0.47 1.49 0.54; O -1.46 -0.44 -0.71; O(Y) 1.42 0.00 1.09; O(X) -0.06 -1.69 0.94; H(H) 0.82 -1.39 1.38; H 1.44 0.69 1.77; Si -1.08 -2.54 1.95; O -2.46 -1.71 1.97; O -0.38 -2.49 3.40; O -1.21 -4.07 1.45", "rates": {"25 °C": {"log10_prefactor_per_s": 11.4, "log10_rate_once_there_per_s": -17.3, "log10_rate_at_1_bar_per_s": -17.4, "its_range_over_the_methods": [-19.9, -17.0], "free_energy_of_reaction_eV": 0.85}, "400 °C": {"log10_prefactor_per_s": 10.9, "log10_rate_once_there_per_s": -1.8, "log10_rate_at_1_bar_per_s": -4.7, "its_range_over_the_methods": [-6.2, -4.7], "free_energy_of_reaction_eV": 1.45}, "900 °C": {"log10_prefactor_per_s": 10.8, "log10_rate_once_there_per_s": 3.4, "log10_rate_at_1_bar_per_s": -0.5, "its_range_over_the_methods": [-1.4, -0.5], "free_energy_of_reaction_eV": 2.21}}}}, {"cell": 2, "atoms_M_and_X": [86, 33], "chosen_for": "being typical", "outcome": "The path has one saddle.", "over_the_free_gas_and_the_bare_film_eV": {"before the top": {"r²SCAN+rVV10": -0.51, "r²SCAN": -0.29, "rev-vdW-DF2": -0.39, "PBE0-D3(BJ)": -0.37}, "top": {"r²SCAN+rVV10": 1.32, "r²SCAN": 1.52, "rev-vdW-DF2": 1.31, "PBE0-D3(BJ)": 1.41}, "products": {"r²SCAN+rVV10": 0.54, "r²SCAN": 0.76, "rev-vdW-DF2": 0.51, "PBE0-D3(BJ)": 0.69}}, "barrier_eV": {"r²SCAN+rVV10": 1.83, "r²SCAN": 1.81, "rev-vdW-DF2": 1.7, "PBE0-D3(BJ)": 1.78}, "r²SCAN+rVV10": {"zero-point_energies_to_add_eV": {"before the top": 0.09, "top": 0.0, "products": 0.11}, "top's_imaginary_wavenumber_with_the_rest_of_the_film_held_per_cm": 556, "bare_film": {"M's_neighbours_Å": "O 1.62, O 1.63, O 1.63, O 1.64", "X's_neighbours_Å": "Si 1.62, Si 1.63", "angles_at_X_from_M_degrees": [126], "distances_Å": {"M–X": 1.63}, "Bader_charges": {"M": 3.26, "X": -1.63}, "gap_at_Γ_eV": {"r²SCAN+rVV10": 6.22, "PBE0-D3(BJ)": 8.25}}, "before the top": {"distances_Å": {"M–X": 1.63, "M–Y": 3.89, "Y–H": 0.97, "X–H": 3.29}, "Bader_charges": {"M": 3.26, "X": -1.63, "Y": -1.25, "H": 0.62}, "Y's_neighbours_Å": "H 0.97, H 0.97", "gap_at_Γ_eV": {"r²SCAN+rVV10": 5.53, "PBE0-D3(BJ)": 7.63}}, "top": {"distances_Å": {"M–X": 1.85, "M–Y": 1.79, "Y–H": 1.34, "X–H": 1.09}, "Bader_charges": {"M": 3.27, "X": -1.55, "Y": -1.4, "H": 0.67}, "gap_at_Γ_eV": {"r²SCAN+rVV10": 5.61, "PBE0-D3(BJ)": 7.65}}, "products": {"distances_Å": {"M–X": 3.34, "M–Y": 1.64, "Y–H": 1.64, "X–H": 0.98}, "Bader_charges": {"M": 3.26, "X": -1.49, "Y": -1.47, "H": 0.68}, "Y's_neighbours_Å": "H 0.97, Si 1.64", "gap_at_Γ_eV": {"r²SCAN+rVV10": 6.1, "PBE0-D3(BJ)": 8.13}}, "atoms_about_M_at_the_top_Å": "Si(M) 0.00 0.00 0.00; O -0.76 0.87 -1.17; O -0.80 -0.35 1.40; O 1.02 1.28 0.52; O(Y) -0.38 -1.48 -0.92; O(X) 1.42 -1.18 0.19; H(H) 0.77 -1.87 -0.34; H -1.27 -1.77 -1.13; Si 2.43 -1.45 1.45; O 2.01 -0.52 2.68; O -0.73 -3.02 1.72; O 3.84 -0.98 0.91; O 2.46 -3.03 1.77; O -1.37 -4.16 -0.63", "rates": {"25 °C": {"log10_prefactor_per_s": 13.5, "log10_rate_once_there_per_s": -17.3, "log10_rate_at_1_bar_per_s": -17.6, "its_range_over_the_methods": [-20.7, -17.1], "free_energy_of_reaction_eV": 1.1}, "400 °C": {"log10_prefactor_per_s": 12.6, "log10_rate_once_there_per_s": -1.1, "log10_rate_at_1_bar_per_s": -4.9, "its_range_over_the_methods": [-6.5, -4.9], "free_energy_of_reaction_eV": 1.71}, "900 °C": {"log10_prefactor_per_s": 12.3, "log10_rate_once_there_per_s": 4.4, "log10_rate_at_1_bar_per_s": -0.6, "its_range_over_the_methods": [-1.5, -0.5], "free_energy_of_reaction_eV": 2.49}}}}, {"cell": 2, "atoms_M_and_X": [105, 38], "chosen_for": "being typical", "outcome": "The path has one saddle.", "over_the_free_gas_and_the_bare_film_eV": {"before the top": {"r²SCAN+rVV10": -0.4, "r²SCAN": -0.19, "rev-vdW-DF2": -0.26, "PBE0-D3(BJ)": -0.26}, "top": {"r²SCAN+rVV10": 1.12, "r²SCAN": 1.34, "rev-vdW-DF2": 1.08, "PBE0-D3(BJ)": 1.27}, "products": {"r²SCAN+rVV10": 0.52, "r²SCAN": 0.75, "rev-vdW-DF2": 0.58, "PBE0-D3(BJ)": 0.68}}, "barrier_eV": {"r²SCAN+rVV10": 1.53, "r²SCAN": 1.53, "rev-vdW-DF2": 1.35, "PBE0-D3(BJ)": 1.52}, "r²SCAN+rVV10": {"zero-point_energies_to_add_eV": {"before the top": 0.08, "top": -0.01, "products": 0.09}, "top's_imaginary_wavenumber_with_the_rest_of_the_film_held_per_cm": 741, "bare_film": {"M's_neighbours_Å": "O 1.61, O 1.62, O 1.62, O 1.64", "X's_neighbours_Å": "Si 1.62, Si 1.63", "angles_at_X_from_M_degrees": [128], "distances_Å": {"M–X": 1.62}, "Bader_charges": {"M": 3.27, "X": -1.63}, "gap_at_Γ_eV": {"r²SCAN+rVV10": 6.22, "PBE0-D3(BJ)": 8.25}}, "before the top": {"distances_Å": {"M–X": 1.63, "M–Y": 3.46, "Y–H": 0.97, "X–H": 2.17}, "Bader_charges": {"M": 3.27, "X": -1.63, "Y": -1.25, "H": 0.62}, "Y's_neighbours_Å": "H 0.97, H 0.97", "gap_at_Γ_eV": {"r²SCAN+rVV10": 5.58, "PBE0-D3(BJ)": 7.68}}, "top": {"distances_Å": {"M–X": 1.91, "M–Y": 1.79, "Y–H": 1.21, "X–H": 1.19}, "Bader_charges": {"M": 3.26, "X": -1.54, "Y": -1.39, "H": 0.65}, "gap_at_Γ_eV": {"r²SCAN+rVV10": 6.17, "PBE0-D3(BJ)": 8.21}}, "products": {"distances_Å": {"M–X": 2.68, "M–Y": 1.62, "Y–H": 2.34, "X–H": 0.97}, "Bader_charges": {"M": 3.26, "X": -1.46, "Y": -1.47, "H": 0.66}, "Y's_neighbours_Å": "H 0.97, Si 1.62", "gap_at_Γ_eV": {"r²SCAN+rVV10": 6.07, "PBE0-D3(BJ)": 8.12}}, "atoms_about_M_at_the_top_Å": "Si(M) 0.00 0.00 0.00; O -0.50 -1.14 -1.07; O 1.60 0.44 -0.25; O -0.64 1.43 -0.59; O(Y) -1.14 0.10 1.38; O(X) 0.48 -1.34 1.28; H(H) -0.42 -0.78 1.81; H -1.29 0.95 1.82; Si -1.85 2.43 -0.31; Si 1.83 -1.80 2.06; O -1.88 2.88 1.28; O 2.40 -0.45 2.79; O 2.73 -2.57 0.97; O 0.49 1.07 3.96; O -2.84 -2.40 2.45; O 1.49 -2.82 3.29; O -0.91 -2.45 4.24", "rates": {"25 °C": {"log10_prefactor_per_s": 13.7, "log10_rate_once_there_per_s": -12.2, "log10_rate_at_1_bar_per_s": -13.7, "its_range_over_the_methods": [-17.4, -13.0], "free_energy_of_reaction_eV": 1.05}, "400 °C": {"log10_prefactor_per_s": 12.6, "log10_rate_once_there_per_s": 1.2, "log10_rate_at_1_bar_per_s": -3.3, "its_range_over_the_methods": [-5.0, -3.0], "free_energy_of_reaction_eV": 1.64}, "900 °C": {"log10_prefactor_per_s": 12.3, "log10_rate_once_there_per_s": 5.7, "log10_rate_at_1_bar_per_s": 0.4, "its_range_over_the_methods": [-0.6, 0.6], "free_energy_of_reaction_eV": 2.36}}}}, {"cell": 2, "atoms_M_and_X": [106, 51], "chosen_for": "low products", "outcome": "The path has one saddle.", "over_the_free_gas_and_the_bare_film_eV": {"before the top": {"r²SCAN+rVV10": -0.1, "r²SCAN": 0.12, "rev-vdW-DF2": 0.08, "PBE0-D3(BJ)": 0.0}, "top": {"r²SCAN+rVV10": 0.36, "r²SCAN": 0.58, "rev-vdW-DF2": 0.5, "PBE0-D3(BJ)": 0.49}, "products": {"r²SCAN+rVV10": -0.89, "r²SCAN": -0.69, "rev-vdW-DF2": -0.68, "PBE0-D3(BJ)": -0.8}}, "barrier_eV": {"r²SCAN+rVV10": 0.46, "r²SCAN": 0.47, "rev-vdW-DF2": 0.41, "PBE0-D3(BJ)": 0.49}, "r²SCAN+rVV10": {"zero-point_energies_to_add_eV": {"before the top": 0.13, "top": 0.02, "products": 0.11}, "top's_imaginary_wavenumber_with_the_rest_of_the_film_held_per_cm": 401, "bare_film": {"M's_neighbours_Å": "O 1.61, O 1.62, O 1.63, O 1.65", "X's_neighbours_Å": "Si 1.64, Si 1.65", "angles_at_X_from_M_degrees": [157], "distances_Å": {"M–X": 1.65}, "Bader_charges": {"M": 3.27, "X": -1.64}, "gap_at_Γ_eV": {"r²SCAN+rVV10": 6.22, "PBE0-D3(BJ)": 8.25}}, "before the top": {"distances_Å": {"M–X": 1.72, "M–Y": 1.93, "Y–H": 0.98, "X–H": 2.34}, "Bader_charges": {"M": 3.28, "X": -1.63, "Y": -1.36, "H": 0.67}, "Y's_neighbours_Å": "H 0.97, H 0.98, Si 1.93", "gap_at_Γ_eV": {"r²SCAN+rVV10": 5.9, "PBE0-D3(BJ)": 7.95}}, "top": {"distances_Å": {"M–X": 2.1, "M–Y": 1.77, "Y–H": 1.05, "X–H": 1.45}, "Bader_charges": {"M": 3.26, "X": -1.56, "Y": -1.44, "H": 0.69}, "gap_at_Γ_eV": {"r²SCAN+rVV10": 5.89, "PBE0-D3(BJ)": 7.9}}, "products": {"distances_Å": {"M–X": 2.98, "M–Y": 1.64, "Y–H": 1.67, "X–H": 0.98}, "Bader_charges": {"M": 3.26, "X": -1.5, "Y": -1.47, "H": 0.68}, "Y's_neighbours_Å": "H 0.97, Si 1.64", "gap_at_Γ_eV": {"r²SCAN+rVV10": 6.09, "PBE0-D3(BJ)": 8.13}}, "atoms_about_M_at_the_top_Å": "Si(M) 0.00 0.00 0.00; O -1.52 -0.44 -0.32; O 0.53 1.15 -1.02; O -0.33 0.74 1.46; O(Y) 1.39 -0.82 0.73; O(X) 0.59 -1.66 -1.15; H(H) 1.45 -1.60 0.03; H 1.67 -0.86 1.66; O 0.85 -0.24 3.53; Si 0.57 -3.08 -1.88; O 3.56 0.90 0.05; O 3.72 -1.58 -0.93; O -0.42 -4.20 -1.20; O -0.02 -2.94 -3.38; O 2.01 -3.80 -1.82", "rates": {"25 °C": {"log10_prefactor_per_s": 14.4, "log10_rate_once_there_per_s": 6.6, "log10_rate_at_1_bar_per_s": -1.4, "its_range_over_the_methods": [-5.1, -1.4], "free_energy_of_reaction_eV": -0.34}, "400 °C": {"log10_prefactor_per_s": 13.6, "log10_rate_once_there_per_s": 10.2, "log10_rate_at_1_bar_per_s": 2.1, "its_range_over_the_methods": [0.4, 2.1], "free_energy_of_reaction_eV": 0.27}, "900 °C": {"log10_prefactor_per_s": 13.4, "log10_rate_once_there_per_s": 11.4, "log10_rate_at_1_bar_per_s": 3.4, "its_range_over_the_methods": [2.5, 3.4], "free_energy_of_reaction_eV": 1.03}}}}], "run_times": ["r²SCAN+rVV10 relaxation of the film alone, in VASP, 3 runs (108 atoms): 171 to 280 s each on 16 vCPUs (AMD EPYC, Intel Xeon).", "a search for the reaction's paths with the learned potential PET-MAD and D3(BJ), 3 runs (111 atoms): 888 to 2,418 s each on 32 vCPUs (AMD EPYC, Intel Xeon).", "r²SCAN+rVV10 search for the saddle and its two sides, in VASP, with the learned potential PET-MAD choosing the steps, 6 runs (111 atoms): 1,371 to 2,963 s each on 16 vCPUs (AMD EPYC, Intel Xeon).", "r²SCAN+rVV10 relaxation of the products, in VASP, with the learned potential PET-MAD choosing the steps, 6 runs (111 atoms): 161 to 302 s each on 16 vCPUs (AMD EPYC, Intel Xeon).", "single points in r²SCAN+rVV10, then rev-vdW-DF2, then r²SCAN, then PBE0-D3(BJ), in VASP, 21 runs (3 to 111 atoms): 158 to 1,652 s each on 16 vCPUs (AMD EPYC, Intel Xeon).", "r²SCAN+rVV10 vibrations of the reacting atoms, by finite differences, in VASP, 24 runs (108 to 111 atoms): 441 to 2,121 s each on 16 vCPUs (AMD EPYC, Intel Xeon).", "r²SCAN+rVV10 single points with no spin, opposed spins and as a triplet, in VASP, 12 runs (111 atoms): 590 to 1,225 s each on 16 vCPUs (AMD EPYC, Intel Xeon).", "r²SCAN+rVV10 relaxation of the film once the gas is taken out, in VASP, with the learned potential PET-MAD choosing the steps, 6 runs (108 atoms): 249 to 903 s each on 16 vCPUs (AMD EPYC).", "r²SCAN+rVV10 relaxation and vibrations of the free gas, in VASP (3 atoms): 507 s on 16 vCPUs (Intel Xeon)."]}